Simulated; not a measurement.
{"formula": "Al(SH)S", "space_group": "Pm", "property": "spin–orbit splittings at the band edges", "method": {"name": "r²SCAN with spin–orbit coupling", "program": "dft", "known_error": "In our tests on 11 semiconductors with no atom heavier than tellurium, r²SCAN's split-off energies were typically 5% under the measured ones (in Carrier and Wei, arXiv:cond-mat/0403409), while its gaps are usually too narrow, and its spin splittings have had only one test against measurement (Sakano et al., arXiv:1205.3005)."}, "notes": ["The bands, and so the gap, were made self-consistent with spin–orbit coupling, with no atom moved.", "Coordinates of k are in the reciprocal axes of the conventional cell.", "The remaining notes are on the crystal's structure and ground state.", "The gap in r²SCAN+rVV10 is typically 20 to 30% too narrow, by our tests."], "structure": {"cell": {"a": 5.156, "b": 5.856, "c": 5.126, "beta": 89.88}, "sites": [["Al", "2c", 0, 0.2499, 0], ["H", "1a", 0.0912, 0, 0.555], ["H", "1b", 0.4557, 0.5, 0.0504], ["S", "1a", 0.2622, 0, 0.7637], ["S", "1a", 0.787, 0, 0.2449], ["S", "1b", 0.2613, 0.5, 0.2379], ["S", "1b", 0.7827, 0.5, 0.7608]], "relaxed_in": "r²SCAN+rVV10", "starting_structure": "a calculated one from the Open Quantum Materials Database"}, "values": {"r²SCAN_gap_without_the_coupling_eV": 4.03, "r²SCAN_gap_with_the_coupling_eV": 4.02, "valence_top_at": "near k = (0.5, 0.41, 0.5)", "conduction_bottom_at": "Γ", "valence_spin_splitting_meV": 22, "conduction_spin_splitting_meV": 0, "conduction_spin_splitting_coefficient_α_eV_Å": "under 0.05"}, "ground_state": {"method": "r²SCAN+rVV10", "program": "dft", "energy_above_hull_meV_per_atom": 46, "magnetic_order": "none"}, "notes_on_the_results": {"notes": ["Without the coupling, neither edge is a threefold level that lies clear of the other bands, so no split-off energy is given.", "Spins at the valence edge: the band's two branches lie 22 meV apart. The edge lies 0.101 Å⁻¹ from the zone-boundary point k = (0.5, 0.5, 0.5), where time reversal makes them meet, and 24 meV higher than the band there. That is more than the splitting, so the edge has been moved by something else, and no linear coefficient describes it. Close to that point the band's branches part by 2αk, with α of 0.49 eV Å along [0 1 0] and next to nothing across it, which doesn't count as the edge's.", "Spins at the conduction edge: the band's two branches lie within 1 meV of each other. Near Γ they have no splitting that is linear in k, or one with a coefficient under 0.05 eV Å. The fit gives about 0.014, which is too small to be resolved here."]}, "run_times": {"this_property": ["r²SCAN single point, 2 runs (8 atoms): 7 s (72 k-points) and 13 s (250 k-points) on 4 vCPUs (Intel Xeon).", "r²SCAN single point with band energies, 2 runs (8 atoms, 72 k-points): 12 s (bands at 19 k-points) and 15 s (bands at 126 k-points) on 4 vCPUs (Intel Xeon).", "r²SCAN+SOC single point with band energies (8 atoms, 72 k-points, with a search for the band edges over many further k-points): 19 s on 16 vCPUs (Intel Xeon).", "Together these used 8.2 vCPU-minutes."]}}